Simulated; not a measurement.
{"formula": "ZrNb7", "space_group": "R-3m", "property": "Bader charges", "method": {"name": "r²SCAN, with Bader's analysis of the density", "program": "our DFT code", "known_error": "In our tests on over 100 crystals, our DFT code's and VASP's mean charges of an element differed by 0.01 e in the median, and by about 0.3 e at most, in perchlorates, where our DFT code's match a calculation with all the electrons."}, "notes": ["Sites are numbered by element in the order of the structure's list, and are given only where an element's atoms differ by 0.05 e or more.", "A Bader charge is not an oxidation state: in a salt it's usually smaller, and in an alloy it also counts how the atoms share the space.", "Our own script averages the atoms' charges, and gives any maximum of the density on a bond between two like atoms of a non-metal or metalloid to those atoms.", "Electrons between the atoms, as in an electride, count as an atom's unless the density has a maximum there."], "structure": {"cell": {"a": 9.436, "c": 11.557}, "sites": [["Zr", "6c", 0, 0, 0.1285], ["Nb", "6c", 0, 0, 0.3788], ["Nb", "18h", 0.1642, 0.8358, 0.4571], ["Nb", "18h", 0.1637, 0.8363, 0.7072]], "relaxed_in": "r²SCAN", "starting_structure": "a calculated one from the Alexandria database"}, "values": {"mean_charges_e": {"Zr": 0.76, "Nb": -0.11}, "charges_of_unlike_sites_e": {"Nb1": -0.06, "Nb2": -0.06, "Nb3": -0.17}, "mean_basin_volumes_Å3": {"Zr": 16.3, "Nb": 18.9}}, "ground_state": {"method": "r²SCAN", "program": "our DFT code", "energy_above_hull_meV_per_atom": 46, "magnetic_order": "none"}, "run_times": {"this_property": ["Our DFT code, r²SCAN single point with Bader charges (16 atoms, 500 k-points): 21 s on 16 vCPUs (AMD EPYC)."]}}